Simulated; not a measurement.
{"formula": "Li8USe6", "space_group": "R-3", "property": "magnetic ordering temperature, exchange couplings and magnons", "method": {"name": "r²SCAN linear response, with a classical Monte Carlo", "program": "The DFT code and UppASD 6.0.2", "known_error": "Our tests had too few crystals with such spins to give its error."}, "notes": ["These values belong to the calculated collinear order, which may well not be the real one, and another order would have others.", "The spins are turned slightly, with all the electrons free to relax, and the energy is mapped on E = −Σ J e·e over pairs of unit vectors, so a positive J favours parallel spins.", "The response is on a k-mesh of 32 points, with 312 empty bands and a smearing of 0.05 eV.", "The Curie–Weiss temperature is much rougher than an ordering temperature, and can have the wrong sign where couplings compete.", "With the same couplings, quantum spins S would have mean-field and Curie–Weiss temperatures (S + 1)/S times as large as these classical ones.", "The remaining notes are on the crystal's structure and ground state.", "A partly filled 5f shell has several states in r²SCAN, and a calculation can end in one that is up to 0.1 eV per atom above the lowest, with another gap and another ranking of the magnetic orders.", "The ground state's moments on uranium are the spins alone, without the orbital moments that spin–orbit coupling brings. The real moments on uranium, and their order, may be quite different, or they may vanish.", "r²SCAN puts the filled 5f levels of uranium too high and the empty ones too low, so the real gap may be much wider than r²SCAN's.", "With spin–orbit coupling a gap in r²SCAN is usually too narrow, so it needn't be nearer the real one than the gap without.", "r²SCAN can choose the wrong magnetic order, or give one to a crystal that really has none."], "caution": "Some of these results are doubtful; see the notes after them.", "values": {"neel_temperature_K": null}, "structure": {"cell": {"a": 7.186, "c": 20.177}, "sites": [["Li", "6c", 0, 0, 0.3364], ["Li", "18f", 0.0071, 0.3486, 0.8769], ["U", "3a", 0, 0, 0], ["Se", "18f", 0.0047, 0.3271, 0.0809]], "relaxed_in": "r²SCAN", "starting_structure": "a calculated one from the Alexandria database"}, "ground_state": {"method": "r²SCAN", "program": "dft", "energy_above_hull_meV_per_atom": 9, "magnetic_order": "antiferromagnetic", "kind_of_order_is_decided_in_this_method": false}, "notes_on_the_results": {"notes": ["Because of the f moments of U, none of the figures below is given as a value.", "In this calculation it is an insulator. Its spins are U 2.00 μB, with what they induce around them. Spin–orbit coupling is left out, and the functional describes the f moments of U badly, so what follows may be far from the truth.", "The chief couplings in meV, each with the first atom's number of such neighbours and how their spins lie: U–U +0.03 (4 at 7.19 Å, opposed), 0.00 (2 at 7.19 Å, parallel), +0.18 (4 at 7.90 Å, half opposed), −0.14 (2 at 7.90 Å, opposed).", "All of one atom's couplings add up to: U +0.17 meV. In such a sum each counts as positive where it favours this order. The model fades them out between 7 and 14 Å, and each sum is of the faded ones, though the chief couplings are given whole. Pairs that the crystal's symmetry relates have different couplings in this order, which no Heisenberg model on a rigid lattice would give. The couplings are therefore averaged, and then add up to: U −0.18 meV. In the model, parallel spins lie 0.36 meV per spin below this order, with the structure held.", "Cooled in UppASD, the model ends in another collinear order, 0.36 meV per spin below this order. In that state the U–U pairs at 7.19 Å that are opposed in this order have a mean cosine of +1.00, and the U–U pairs at 7.90 Å that are opposed in this order have a mean cosine of +1.00. That is for the averaged couplings. With those that were calculated, a small turn lowers this order's energy markedly, so a canted state or another order may lie lower.", "In a classical Monte Carlo (UppASD) the cooled state orders at 1.6 K, against 2.1 K in mean field. That state isn't the collinear order that was calculated. Couplings from small turns may not hold so far from the calculated order, so they suggest only that turning some spins would lower it. The Curie–Weiss temperature is +2.1 K for these classical spins.", "In our tests this response put near neighbours' couplings up to about 4 meV too far in favour of the order that it started from. With couplings as weak as these, that can decide whether the order is stable, and raise its temperature and its magnons' energies and speeds.", "The remaining notes are on the crystal's structure and ground state.", "The magnetic order is undecided, since the states that were compared may fill their orbitals differently.", "In its magnetic order, a distortion strains the crystal by up to 0.2%, which is averaged out in the structure that is given.", "The ground state's band edges weren't searched for again with spin–orbit coupling, so its gap with that may be too wide."]}, "run_times": {"this_property": ["r²SCAN single point (30 atoms, 24 k-points, spin-polarised, light settings): 17 s on 16 vCPUs (Intel Xeon).", "r²SCAN single point with exchange couplings (30 atoms, 32 k-points, spin-polarised): 9.0 min on 32 vCPUs (Intel Xeon).", "UppASD, classical Heisenberg Monte Carlo temperature scan with the model's ground state (2 spins and 36 couplings per cell, supercells of some thousands of spins): 26 s on 16 vCPUs (AMD EPYC).", "Together these used 5.0 vCPU-hours."]}}